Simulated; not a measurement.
{"material": "Li4RhH5", "space_group": "I4/mmm (139)", "method": "Plane-wave PAW DFT in our DFT code, on a perfect, fully ordered crystal, which may really be disordered, or stable only at another pressure or temperature. The main method, r²SCAN, relaxed it at 0 K within its space group, and searched its primitive cell for a lower electronic or magnetic state. Its Fermi surface is in r²SCAN, PBEsol, LAK (the meta-GGA of Lebeda, Aschebrock and Kümmel), HSE06 and r²SCAN with spin–orbit coupling, all from that structure and any moments, with no further search. Spin–orbit coupling is left out unless it's named. The interpolated bands were cut into sheets at a row of energies, for a thermal mean at 295 K, and Chambers's formula was summed over the electrons' semiclassical orbits on them, without magnetic breakdown. Except in any section on phonons, the scattering isn't calculated. Every state is assumed to have either the same mean free path λ or the same relaxation time, whose size then cancels from the weak-field Hall coefficient.", "definitions": "The Hall tensor R is that of E = (R B) × J, and is negative for electrons. Its mean is a third of its trace. The Hall density is 1/|eR|, from that mean, and counts the carriers only for a single round pocket. ρλ is the resistivity times an equal path, and its mean is that of the mean conductivity. The Hall mobility is the size of the mean R over the mean resistivity, so in an anisotropic metal it mixes directions. It's left out where the anisotropy is extreme, or puts it above the mobility for every choice of axes. The ballistic conductance is per area of the named plane. x lies along a, y in the plane of a and b, and z at right angles to both.", "tests": "Our tests, as shares of a Hall tensor's largest component (or of 0.5e-10 m³/C, if that is more), for assumed scattering: in the main method, finer meshes and sheets moved about 4,000 metals' tensors at 0 K by a median 0.3%, about one in 100 by over 10%, and the worst by 56%. Our own sum over the triangles stands in for the orbits where the usual sheets failed, where ρλ differs over tenfold between directions, or where the tensors at 0 and 295 K lie very far apart. In PBEsol, VASP with BoltzTraP2 repeated 131 cells of up to 8 atoms within a median 2.5% for equal paths and 5% for equal times, though a tenth were over about 20% off, and the worst 73%. The finer settings moved the mean transverse magnetoresistance at 100 T nm by a median 0.3% of itself and up to 20%, where it's over 0.001%. HSE06's k-mesh is twice as coarse as the others', and neither it nor the phonons' meshes were tested.", "lab_check": "Our Hall coefficients missed their lab check, which was fixed beforehand for equal paths. In 15 nonmagnetic compounds at room temperature, two of them silicides and none an aluminide, the main method's differed from the measured ones by a median 59%, with one sign wrong, and 5 of 14 elements' signs were wrong too. For equal times the compounds' differed by 57%, with no sign wrong. With the phonons' own scattering they differed by 39%, with no sign wrong, in the 14 that gave a value. Most of the measurements are of films or were read off figures, and three doubtful ones were left out. Other studies of three of our worst misses, which we looked for only afterwards, differ from those used by up to tenfold and lie nearer to ours, so these figures may overstate our errors up to twofold.", "with_the_phonons'_scattering": "Its phonons weren't calculated, so its stability is unchecked too.", "Hall_coefficient_at_295_K_for_assumed_scattering_1e-10_m3_C": {"r²SCAN": {"equal_mean_free_paths": {"field along a": -0.042, "field along c": -6.3, "mean": -2.13}, "equal_relaxation_times": {"field along a": -0.556, "field along c": -5.36, "mean": -2.16}}, "PBEsol": {"equal_mean_free_paths": {"field along a": -0.011, "field along c": -6.26, "mean": -2.09}, "equal_relaxation_times": {"field along a": -0.627, "field along c": -5.38, "mean": -2.21}}, "LAK": {"equal_mean_free_paths": {"field along a": -0.026, "field along c": -6.21, "mean": -2.09}, "equal_relaxation_times": {"field along a": -0.499, "field along c": -5.24, "mean": -2.08}}, "HSE06": {"equal_mean_free_paths": {"field along a": 0.209, "field along c": -6.87, "mean": -2.15}, "equal_relaxation_times": {"field along a": -0.928, "field along c": -6.4, "mean": -2.75}}, "r²SCAN with spin–orbit coupling": {"equal_mean_free_paths": {"field along a": -0.038, "field along c": -6.3, "mean": -2.12}, "equal_relaxation_times": {"field along a": -0.559, "field along c": -5.36, "mean": -2.16}}}, "its_mean_for_equal_paths": {"sign": "All 5 methods with a value have it negative, though they share that assumption.", "range_across_methods_1e-10_m3_C": 0.06, "as_percent_of_their_mean_size": 2.8}, "from_that_mean": {"r²SCAN": {"sign": "as of electrons", "Hall_density_1e22_per_cm3": 2.93, "Hall_density_per_atom": 0.242, "Hall_mobility_for_each_nm_of_path_cm2_V_s": 1.17}, "PBEsol": {"sign": "as of electrons", "Hall_density_1e22_per_cm3": 2.98, "Hall_density_per_atom": 0.246, "Hall_mobility_for_each_nm_of_path_cm2_V_s": 1.16}, "LAK": {"sign": "as of electrons", "Hall_density_1e22_per_cm3": 2.99, "Hall_density_per_atom": 0.247, "Hall_mobility_for_each_nm_of_path_cm2_V_s": 1.15}, "HSE06": {"sign": "as of electrons", "Hall_density_1e22_per_cm3": 2.9, "Hall_density_per_atom": 0.24, "Hall_mobility_for_each_nm_of_path_cm2_V_s": 1.1}, "r²SCAN with spin–orbit coupling": {"sign": "as of electrons", "Hall_density_1e22_per_cm3": 2.94, "Hall_density_per_atom": 0.243, "Hall_mobility_for_each_nm_of_path_cm2_V_s": 1.17}}, "by_band_in_r²SCAN_for_equal_paths": {"about": "The bands near the Fermi level, upwards in energy, but for those with next to no part. Two that a screw axis sticks together on a face of the zone count as one.", "bands": [{"percent_of_the_conductivity": 50.2, "part_of_the_mean_Hall_coefficient_1e-10_m3_C": 1.37}, {"percent_of_the_conductivity": 49.8, "part_of_the_mean_Hall_coefficient_1e-10_m3_C": -3.49}]}, "magnetoresistance": {"about": "The rise of the resistivity in a field, in % and to no finer than 0.001, for equal paths. It depends only on the field times the path. A mean is over fields and currents along x, y and z. These values have no lab check.", "transverse_mean": {"r²SCAN": {"100 T nm": 0.41, "1000 T nm": 18.0}, "PBEsol": {"100 T nm": 0.42, "1000 T nm": 19.0}, "LAK": {"100 T nm": 0.41, "1000 T nm": 18.0}, "HSE06": {"100 T nm": 0.44, "1000 T nm": 20.0}, "r²SCAN with spin–orbit coupling": {"100 T nm": 0.41, "1000 T nm": 18.0}}, "longitudinal_mean": {"r²SCAN": {"100 T nm": 0.16, "1000 T nm": 4.8}, "PBEsol": {"100 T nm": 0.16, "1000 T nm": 4.9}, "LAK": {"100 T nm": 0.16, "1000 T nm": 4.8}, "HSE06": {"100 T nm": 0.16, "1000 T nm": 4.7}, "r²SCAN with spin–orbit coupling": {"100 T nm": 0.15, "1000 T nm": 4.8}}, "in_r²SCAN_at_100_T_nm": {"field along x": {"current along x": 0.16, "current along y": 0.49, "current along z": 0.61}, "field along y": {"current along x": 0.49, "current along y": 0.16, "current along z": 0.61}, "field along z": {"current along x": 0.13, "current along y": 0.13, "current along z": 0.15}}}, "Fermi_surface": {"r²SCAN": {"rho_lambda_1e-16_ohm_m2": {"along a": 19.6, "along c": 15.7, "mean": 18.1}, "mean_speed_1e5_m_s": 6.75, "ballistic_conductance_1e15_S_m2": {"(001)": 0.42, "(100)": 0.388, "(110)": 0.364, "(101)": 0.435, "(111)": 0.439}}, "PBEsol": {"rho_lambda_1e-16_ohm_m2": {"along a": 19.5, "along c": 15.9, "mean": 18.1}, "mean_speed_1e5_m_s": 6.4, "ballistic_conductance_1e15_S_m2": {"(001)": 0.419, "(100)": 0.388, "(110)": 0.37, "(101)": 0.431, "(111)": 0.439}}, "LAK": {"rho_lambda_1e-16_ohm_m2": {"along a": 19.7, "along c": 15.8, "mean": 18.2}, "mean_speed_1e5_m_s": 6.73, "ballistic_conductance_1e15_S_m2": {"(001)": 0.418, "(100)": 0.387, "(110)": 0.361, "(101)": 0.434, "(111)": 0.437}}, "HSE06": {"rho_lambda_1e-16_ohm_m2": {"along a": 21.4, "along c": 16.5, "mean": 19.5}, "mean_speed_1e5_m_s": 7.49, "ballistic_conductance_1e15_S_m2": {"(001)": 0.401, "(100)": 0.354, "(110)": 0.343, "(101)": 0.407, "(111)": 0.411}}, "r²SCAN with spin–orbit coupling": {"rho_lambda_1e-16_ohm_m2": {"along a": 19.6, "along c": 15.8, "mean": 18.1}, "mean_speed_1e5_m_s": 6.73, "ballistic_conductance_1e15_S_m2": {"(001)": 0.42, "(100)": 0.387, "(110)": 0.364, "(101)": 0.435, "(111)": 0.439}}}, "at_0_K": {"Hall_coefficient_1e-10_m3_C": {"r²SCAN": {"equal_mean_free_paths": {"field along a": -0.033, "field along c": -6.33, "mean": -2.13}, "equal_relaxation_times": {"field along a": -0.549, "field along c": -5.38, "mean": -2.16}}}, "largest_change_of_a_component_with_finer_meshes_and_sheets_in_r²SCAN": {"equal_mean_free_paths": {"1e-10_m3_C": 0.005, "percent_of_the_largest_component": 0.1}, "equal_relaxation_times": {"1e-10_m3_C": 0.004, "percent_of_the_largest_component": 0.1}}}, "copper_calculated_likewise": {"Hall_coefficient_at_295_K_1e-10_m3_C": {"with_the_phonons'_scattering": {"r²SCAN": -0.399, "PBEsol": -0.389, "RPBE": -0.477}, "equal_mean_free_paths": {"r²SCAN": -0.357, "PBEsol": -0.358, "LAK": -0.35, "HSE06": -0.375}, "equal_relaxation_times": {"r²SCAN": -0.452, "PBEsol": -0.453, "LAK": -0.444, "HSE06": -0.472}}, "transverse_magnetoresistance_at_100_T_nm_percent": {"r²SCAN": 0.027, "PBEsol": 0.027, "LAK": 0.027, "HSE06": 0.028}}, "structure_in_r²SCAN": {"conventional_cell": {"lengths_A": [6.4974, 6.4974, 3.9136], "angles_deg": [90.0, 90.0, 90.0]}, "primitive_vectors_A": [[-3.2487, 3.2487, 1.9568], [3.2487, -3.2487, 1.9568], [3.2487, 3.2487, -1.9568]], "fractional_sites": [["Li", 0.0, 0.2891, 0.2891], ["Li", 0.0, 0.7109, 0.7109], ["Li", 0.2891, 0.0, 0.2891], ["Li", 0.7109, 0.0, 0.7109], ["Rh", 0.5, 0.5, 0.0], ["H", 0.0, 0.0, 0.0], ["H", 0.5, 0.2311, 0.7311], ["H", 0.5, 0.7689, 0.2689], ["H", 0.2311, 0.5, 0.7311], ["H", 0.7689, 0.5, 0.2689]]}, "run_times": ["r²SCAN relaxation of the crystal, with a search for lower electronic states, in our DFT code (10 atoms): 271 s on 32 vCPUs (Intel Xeon).", "r²SCAN Fermi sheets at 295 K, with their orbits in a magnetic field, in our DFT code (10 atoms): 76 s on 16 vCPUs (Intel Xeon).", "r²SCAN Fermi sheets at 0 K, with their orbits in a magnetic field, in our DFT code, 2 runs (10 atoms): 18 to 28 s each on 16 vCPUs (AMD EPYC, Intel Xeon).", "PBEsol Fermi sheets at 295 K, with their orbits in a magnetic field, in our DFT code (10 atoms): 67 s on 16 vCPUs (AMD EPYC).", "LAK Fermi sheets at 295 K, with their orbits in a magnetic field, in our DFT code (10 atoms): 66 s on 16 vCPUs (AMD EPYC).", "HSE06 Fermi sheets at 295 K, with their orbits in a magnetic field, in our DFT code (10 atoms): 142 s on 16 vCPUs (Intel Xeon).", "r²SCAN with spin–orbit coupling Fermi sheets at 295 K, with their orbits in a magnetic field, in our DFT code (10 atoms): 62 s on 16 vCPUs (Intel Xeon)."]}